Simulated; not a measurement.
{"formula": "Mg3WN3", "space_group": "Cmcm", "property": "lattice thermal conductivity", "of": {"temperature_K": 600}, "method": {"name": "the phonons' Boltzmann equation with three-phonon, four-phonon and isotope scattering but none by electrons, and wave-like tunnelling between branches, on forces from r²SCAN", "program": "The DFT code, phono3py 4.13 and FourPhonon 1.3, with our own scripts for the force constants", "known_error": "In our test of r²SCAN near 300 K on 44 crystals that are bonded in three dimensions, it lay typically 13% above single crystals' measured values and 50% above polycrystals', and one in ten was off by a factor of 2. None of those was a metal or a magnet, or held hydrogen."}, "notes": ["The crystal is taken as perfectly ordered, and any mixing of its elements on one kind of site, as in a solid solution, would usually lower the conductivity, and greatly if their masses differ widely.", "The conductivity is a mean over directions, for the perfect lattice as it is at 0 K, whether or not that survives to this temperature.", "The force constants were fitted to the forces in 100 randomly displaced supercells, without the long-range forces of Born charges, which need a gap.", "In r²SCAN the crystal has no gap, or one of under 0.1 eV. Heat that electrons carry, which is most of a good metal's, is left out, and so is their scattering of phonons. In our test, InAs, InSb and black phosphorus, whose calculated gaps are under 0.1 eV, came within 13% of their measured conductivities. Cu, TiC and θ-TaN came within 15% of the lattice's part in published calculations that have that scattering, but W was 4 times as high. Al was about 2 to 3.5 times as high as published even without it. TiN, HfN, TaC and NbC, which were checked for their high values, were 4 to 9 times as high as published lattice parts.", "The strongest bonds set the cubic forces' share, which says little of a loosely held atom.", "The carriers' medians are weighted by the heat that each mode carries, and that of the free path needn't be the product of the other two. These medians follow whichever modes still carry the heat, so more scattering can raise them.", "Branches are counted from the lowest at each wavevector.", "The phonons' mesh has 550 wavevectors, and a listed mode's share of the heat is that of all its equivalent wavevectors together. The modes nearest Γ also stand for the longer waves that the mesh misses, so their shares, and those of the lowest frequencies, depend on the mesh.", "Tunnelling between branches is in the conductivity, and is left out of the shares of the heat and of the medians.", "The grains' walls are taken to scatter every phonon. The values by axis within one grain have the bulk crystal's tunnelling.", "The heat capacity and the diffusivity too are the vibrations' alone.", "The supercells' electrons are smeared by 0.2 eV, which weakens any anomaly that comes from the Fermi surface.", "Wavevectors q are in the reciprocal axes of the conventional cell.", "The values leave out spin–orbit coupling."], "caution": "The crystal's structure or ground state is in some doubt; see the notes after the results.", "values": {"conductivity_W_per_m_K": 5.4, "conductivity_by_axis_W_per_m_K": {"a": 5.6, "b": 5.4, "c": 5.1}, "isotopically_pure_conductivity_W_per_m_K": 5.4, "conductivity_in_100_nm_grains_W_per_m_K": 3.8, "conductivity_by_axis_within_one_100_nm_grain_W_per_m_K": {"a": 3.9, "b": 3.8, "c": 3.5}, "frequency_below_which_heat_is_carried_in_100_nm_grains_cm-1": {"50%": 88, "90%": 342}, "percent_of_heat_by_the_lowest_three_branches_in_100_nm_grains": 66, "lattice_thermal_diffusivity_mm2_per_s": 1.6, "isochoric_heat_capacity_MJ_per_m3_K": 3.33, "heat_carriers": {"median_free_path_nm": 29, "median_speed_km_per_s": 3.4, "median_lifetime_ps": 7.4, "percent_of_heat_capacity_that_carries_half_the_heat": 0.52}, "frequency_below_which_heat_is_carried_cm-1": {"50%": 74, "90%": 280}, "percent_of_heat_by_frequency_cm-1": {"0 to 50": 32, "50 to 100": 38, "100 to 150": 13, "150 to 200": 2, "200 to 250": 3, "250 to 300": 3, "300 to 350": 2, "350 to 400": 1, "400 to 450": 1, "over 450": 4}, "percent_of_heat_by_branch": {"1": 25, "2": 36, "3": 16, "4": 3, "5": 3, "6": 1, "7 to 42": 17}, "modes_that_carry_the_most_heat": [{"branch": 2, "at": "q = (0, 0, 1/11)", "equivalent_wavevectors": 2, "frequency_cm-1": 28, "speed_km_per_s": 4.0, "lifetime_ps": 100, "percent_of_heat": 5.0}, {"branch": 1, "at": "q = (1/5, 0, 0)", "equivalent_wavevectors": 2, "frequency_cm-1": 31, "speed_km_per_s": 3.8, "lifetime_ps": 72, "percent_of_heat": 4.0}, {"branch": 2, "at": "q = (0, 1/5, 1/11)", "equivalent_wavevectors": 4, "frequency_cm-1": 47, "speed_km_per_s": 4.5, "lifetime_ps": 30, "percent_of_heat": 3.6}, {"branch": 2, "at": "q = (0, 1/5, 0)", "equivalent_wavevectors": 2, "frequency_cm-1": 38, "speed_km_per_s": 4.8, "lifetime_ps": 40, "percent_of_heat": 3.5}, {"branch": 2, "at": "q = (1/5, 0, 0)", "equivalent_wavevectors": 2, "frequency_cm-1": 39, "speed_km_per_s": 4.7, "lifetime_ps": 36, "percent_of_heat": 3.1}, {"branch": 1, "at": "q = (0, 0, 1/11)", "equivalent_wavevectors": 2, "frequency_cm-1": 25, "speed_km_per_s": 3.6, "lifetime_ps": 71, "percent_of_heat": 2.8}, {"branch": 2, "at": "q = (1/5, 0, 1/11)", "equivalent_wavevectors": 4, "frequency_cm-1": 45, "speed_km_per_s": 4.3, "lifetime_ps": 24, "percent_of_heat": 2.7}, {"branch": 1, "at": "q = (0, 1/5, 0)", "equivalent_wavevectors": 2, "frequency_cm-1": 27, "speed_km_per_s": 3.4, "lifetime_ps": 45, "percent_of_heat": 1.9}], "heat_capacity_weighted_anharmonic_linewidth_percent_of_frequency": 3.1, "cubic_forces_at_classical_thermal_displacements_percent_of_harmonic": 22, "four_phonon_percent_of_heat_carrying_phonons_scattering": 8, "tunnelling_percent_of_conductivity": 10}, "structure": {"cell": {"a": 8.422, "b": 8.61, "c": 4.433}, "sites": [["Mg", "4c", 0, 0.1101, 0.25], ["Mg", "8g", 0.2496, 0.3731, 0.25], ["W", "4c", 0, 0.6295, 0.25], ["N", "4c", 0, 0.8576, 0.25], ["N", "8g", 0.2314, 0.6203, 0.25]], "relaxed_in": "r²SCAN", "starting_structure": "a guess, made by putting other elements into a known structure and scaling its cell"}, "ground_state": {"method": "r²SCAN", "program": "dft", "energy_above_hull_meV_per_atom": 189, "magnetic_order": "none"}, "notes_on_the_results": {"notes": ["The conductivity would be 9% higher without four-phonon scattering, and unchanged in the relaxation-time approximation.", "Our own correction for the longest sound waves, which phono3py's mesh samples poorly, gives 14% of the conductivity.", "Tunnelling isn't calculated again for the mean values without four-phonon scattering, with one isotope of each element and in grains, but is held at 0.55 W/(m K).", "By the fitted force constants, the lowest optical mode at Γ is 106 cm⁻¹, moving the atoms mostly along b, with 93% of its kinetic energy on W; and the lowest mode of the waves that double the cell, at q = (1/2, 1/2, 0), is 85 cm⁻¹, moving the atoms mostly along c, with 91% of its kinetic energy on W.", "A separate calculation of its harmonic spectrum, by frozen waves, found no imaginary mode at its own wavevectors.", "The remaining notes are on the crystal's structure and ground state.", "The crystal's relaxation moved far from the starting structure.", "The ground state's bands, in r²SCAN, touch or overlap only slightly, and that functional can close a real gap."]}, "run_times": {"this_property": ["Drawing of randomly displaced supercells: 2 s on 4 vCPUs (AMD EPYC).", "r²SCAN single point, 104 runs: from 15 s (42 atoms, 48 k-points) to 83 s (70 atoms, 4×4×4 k-mesh) on 16 vCPUs (AMD EPYC), summing to 54 min.", "phono3py and FourPhonon, phonon Boltzmann transport with three-phonon scattering and randomly sampled four-phonon processes, after a fit of force constants to given forces (14 atoms, 550 three-phonon q-points): 3.7 min on 16 vCPUs (AMD EPYC).", "Together these used 15 vCPU-hours."]}}